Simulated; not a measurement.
{"formula": "MgZrRhPd", "space_group": "F-43m", "property": "Bader charges", "method": {"name": "r²SCAN, with Bader's analysis of the density", "program": "our DFT code", "known_error": "In our tests on over 100 crystals, our DFT code's and VASP's mean charges of an element differed by 0.01 e in the median, and by about 0.3 e at most, in perchlorates, where our DFT code's match a calculation with all the electrons."}, "notes": ["A Bader charge is not an oxidation state: in a salt it's usually smaller, and in an alloy it also counts how the atoms share the space.", "Our own script averages the atoms' charges, and gives any maximum of the density on a bond between two like atoms of a non-metal or metalloid to those atoms.", "Electrons between the atoms, as in an electride, count as an atom's unless the density has a maximum there."], "structure": {"cell": {"a": 6.445}, "sites": [["Mg", "4a", 0, 0, 0], ["Zr", "4b", 0.5, 0.5, 0.5], ["Rh", "4c", 0.25, 0.25, 0.25], ["Pd", "4d", 0.75, 0.75, 0.75]], "relaxed_in": "r²SCAN", "starting_structure": "a calculated one from the Alexandria database"}, "values": {"mean_charges_e": {"Mg": 1.57, "Zr": 1.67, "Rh": -1.76, "Pd": -1.48}, "mean_basin_volumes_Å3": {"Mg": 5.5, "Zr": 13.4, "Rh": 24.8, "Pd": 23.2}}, "ground_state": {"method": "r²SCAN", "program": "our DFT code", "energy_above_hull_meV_per_atom": 51, "magnetic_order": "none"}, "run_times": {"this_property": ["Our DFT code, r²SCAN single point with Bader charges (4 atoms, 15×15×15 k-mesh): 12 s on 4 vCPUs (AMD EPYC)."]}}